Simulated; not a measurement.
{"formula": "YPd2Au6", "space_group": "C2/m", "property": "relaxed structure and formation energy", "method": {"name": "r²SCAN", "program": "dft", "known_error": "On alloys and other crystals with few anions or none in our tests, it missed measured formation enthalpies by 0.05 eV per atom and volumes by 1.5% on average. Its competing phases and elements may have used any of our builds. Put on one zero, their energies agreed within 0.13 meV per atom in nine of ten, but about one magnetic run in fifty ended in another state."}, "notes": ["A learned potential took the relaxation's first steps, and DFT finished it. No distortion of lower symmetry was looked for, except any that an order of spins or orbitals brings, so the crystal may be unstable against one.", "The values with spin–orbit coupling rest on a further run, with no atom moved. All the others leave it out.", "The hull is built from a list of measured and predicted phases of these elements, in the same method. Most of those were relaxed by a learned potential and then loosely by DFT, which in a few left the potential's cell as it was.", "In our tests the cohesive energies of 22 transition metals missed by 0.4 eV per atom on average, and a compound carries its elements' errors in proportion.", "The states at the Fermi level are averaged over about 0.1 eV.", "A label such as Au1 counts that element's sites, in the structure's order.", "The formation energy is relative to hcp Y (ferromagnetic in r²SCAN, unlike the real metal; the moments lower that metal by about 40 meV per Y atom), fcc Pd (ferromagnetic in r²SCAN, unlike the real metal; the moments lower that metal by about 10 meV per Pd atom) and fcc Au.", "Our list of phases has no other structure of this formula, so none was compared."], "structure": {"cell": {"a": 12.499, "b": 4.079, "c": 6.628, "beta": 108.65}, "sites": [["Y", "2a", 0, 0, 0], ["Pd", "4i", 0.4481, 0, 0.6692], ["Au", "4i", 0.1089, 0, 0.661], ["Au", "4i", 0.2256, 0, 0.3402], ["Au", "4i", 0.3301, 0, 0.9903]], "relaxed_in": "r²SCAN", "before_relaxation": {"source": "a calculated one from the Alexandria database", "space_group": "C2/m", "cell": {"a": 12.596, "b": 4.117, "c": 6.685, "beta": 108.49}, "sites": [["Y", "2a", 0, 0, 0], ["Pd", "4i", 0.448, 0, 0.6693], ["Au", "4i", 0.1091, 0, 0.6607], ["Au", "4i", 0.2253, 0, 0.3391], ["Au", "4i", 0.3303, 0, 0.9918]]}}, "values": {"formation_energy_eV_per_atom": -0.401, "energy_above_hull_meV_per_atom": 22, "cohesive_energy_eV_per_atom": 4.05, "band_gap_eV": 0.0, "states_at_fermi_level_per_eV_per_atom": 0.27, "unenhanced_sommerfeld_coefficient_mJ_per_K2_per_mol_of_atoms": 0.64, "density_g_per_cm3": 15.39, "volume_Å3_per_atom": 17.79, "magnetic_order": "none", "formation_energy_with_spin_orbit_eV_per_atom": -0.402, "band_gap_with_spin_orbit_eV": 0.0, "states_at_fermi_level_with_spin_orbit_per_eV_per_atom": 0.29, "dimensions_of_bonding": 3, "is_polar": false, "nearest_neighbours_Å": {"Au–Au": 2.86, "Pd–Au": 2.88, "Y–Pd": 2.91}, "neighbours": {"Y": "4 Pd at 2.91 Å and 8 Au (4 at 2.93, 2 at 2.98 and 2 at 2.99 Å) [cuboctahedron]", "Pd": "9 Au at 2.88 to 2.96 Å, 2 Y at 2.91 Å and 1 Pd at 2.93 Å [cuboctahedron]", "Au1": "7 Au at 2.87 to 2.99 Å, 4 Pd (2 at 2.88 and 2 at 2.91 Å) and 1 Y at 2.98 Å [cuboctahedron]", "Au2": "8 Au at 2.86 to 3.00 Å, 3 Pd (1 at 2.93 and 2 at 2.96 Å) and 1 Y at 2.99 Å [cuboctahedron]", "Au3": "8 Au at 2.89 to 3.00 Å, 2 Y at 2.93 Å and 2 Pd at 2.95 and 2.96 Å [cuboctahedron]"}, "lowest_mixture_of_other_formulas": [{"formula": "YPd2Au3", "space_group": "Imm2", "share_of_atoms": 0.444, "formation_energy_eV_per_atom": -0.63, "structure_is_by_analogy": true}, {"formula": "PdAu3", "space_group": "I4/mmm", "share_of_atoms": 0.296, "formation_energy_eV_per_atom": -0.092, "structure_is_from": "the Materials Project"}, {"formula": "YAu6", "space_group": "P4_2/ncm", "share_of_atoms": 0.259, "formation_energy_eV_per_atom": -0.448, "structure_is_by_analogy": true}], "energy_above_that_mixture_meV_per_atom": 22}, "notes_on_the_results": {"notes": ["The relaxed crystal is itself among the listed phases, one from Alexandria.", "No lower state came from starting with parallel spins."]}, "run_times": {"relaxation_and_ground_state": ["The learned potential PET-MAD, first guess at the structure, which DFT may not use (9 atoms): 14 s on 4 vCPUs (Intel Xeon).", "r²SCAN single point, 2 runs (9 atoms): 12 s (225 k-points, light settings) and 14 s (72 k-points, spin-polarised) on 4 vCPUs (AMD EPYC).", "r²SCAN single point, 3 runs (9 atoms): from 7 s (225 k-points, spin-polarised, light settings) to 12 s (576 k-points) on 16 vCPUs (AMD EPYC), summing to 28 s.", "r²SCAN relaxation, 2 runs (9 atoms): 12 s (243 k-points, 5 steps) and 18 s (576 k-points, 4 steps) on 16 vCPUs (AMD EPYC).", "r²SCAN single point with band energies (9 atoms, 288 k-points, bands at 404 k-points): 21 s on 16 vCPUs (AMD EPYC).", "r²SCAN single point with density of states (9 atoms, 135 k-points, 1,080-point k-mesh for the density of states): 12 s on 16 vCPUs (AMD EPYC).", "r²SCAN+SOC single point with density of states (9 atoms, 135 k-points, 1,080-point k-mesh for the density of states): 42 s on 16 vCPUs (AMD EPYC).", "Together these used 38 vCPU-minutes."]}}